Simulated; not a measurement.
{"formula": "FeCoZn", "space_group": "I4mm", "property": "relaxed structure and formation energy", "method": {"name": "r²SCAN", "program": "dft", "known_error": "On magnetic metals in our tests, it missed measured formation enthalpies by 0.08 eV per atom and volumes by 2% on average. Its competing phases and elements may have used any of our builds. Put on one zero, their energies agreed within 0.13 meV per atom in nine of ten, but about one magnetic run in fifty ended in another state."}, "notes": ["A learned potential took the relaxation's first steps, and DFT finished it. No distortion of lower symmetry was looked for, except any that an order of spins or orbitals brings, so the crystal may be unstable against one.", "The hull is built from a list of measured and predicted phases of these elements, in the same method. Most of those were relaxed by a learned potential and then loosely by DFT, which in a few left the potential's cell as it was.", "In our tests the cohesive energies of 22 transition metals missed by 0.4 eV per atom on average, and a compound carries its elements' errors in proportion.", "The states at the Fermi level are averaged over about 0.1 eV.", "Our list of phases has no other structure of this formula, so none was compared.", "r²SCAN puts the magnetic metals Cr, Fe and Co too low in energy beside many of their compounds, so one that has been made can seem unstable, most of all where that element is among its competing phases. In our tests, the formation energies of CoSb, Co₂P, Zr₂Co, HfCo₂, FeGe, FeSi and Cr₃Si lay about 0.1 to 0.2 eV per atom above measured ones, but those of Pt's alloys with Cr or Fe (CrPt₃, FePt, FePt₃ and Fe₃Pt) lay about as far below.", "r²SCAN can give a metal moments that are too large, or that the real one lacks, and can choose the wrong order."], "values": {"formation_energy_eV_per_atom": -0.036, "energy_above_hull_meV_per_atom": 118, "cohesive_energy_eV_per_atom": 3.66, "band_gap_eV": 0.0, "states_at_fermi_level_per_eV_per_atom": 0.72, "unenhanced_sommerfeld_coefficient_mJ_per_K2_per_mol_of_atoms": 1.69, "density_g_per_cm3": 8.25, "volume_Å3_per_atom": 12.09, "magnetic_order": "ferromagnetic", "kind_of_order_is_decided_in_this_method": true, "net_moment_μB_per_formula_unit": 4.6, "dimensions_of_bonding": 3, "is_polar": true, "nearest_neighbours_Å": {"Fe–Co": 2.41, "Co–Zn": 2.54}, "neighbours": {"Fe": "5 Co (4 at 2.41 and 1 at 2.97 Å), 5 Zn (4 at 2.58 and 1 at 2.66 Å) and 4 Fe at 2.95 Å", "Co": "5 Fe (4 at 2.41 and 1 at 2.97 Å), 5 Zn (4 at 2.54 and 1 at 2.73 Å) and 4 Co at 2.95 Å", "Zn": "5 Co (4 at 2.54 and 1 at 2.73 Å), 5 Fe (4 at 2.58 and 1 at 2.66 Å) and 4 Zn at 2.95 Å"}, "lowest_mixture_of_other_formulas": [{"formula": "FeCo", "space_group": "Pm-3m", "share_of_atoms": 0.436, "formation_energy_eV_per_atom": -0.219, "structure_is_from": "the Materials Project"}, {"formula": "CoZn13", "space_group": "C2/m", "share_of_atoms": 0.359, "formation_energy_eV_per_atom": -0.047, "structure_is_from": "the Materials Project"}, {"formula": "Fe9Co7", "space_group": "Pm-3m", "share_of_atoms": 0.205, "formation_energy_eV_per_atom": -0.205, "structure_is_from": "the Materials Project"}], "energy_above_that_mixture_meV_per_atom": 118}, "structure": {"cell": {"a": 2.947, "c": 8.355}, "sites": [["Fe", "2a", 0, 0, 0], ["Co", "2a", 0, 0, 0.3554], ["Zn", "2a", 0, 0, 0.6818]], "relaxed_in": "r²SCAN", "before_relaxation": {"source": "a calculated one from the Alexandria database", "space_group": "I4mm", "cell": {"a": 2.931, "c": 8.457}, "sites": [["Fe", "2a", 0, 0, 0], ["Co", "2a", 0, 0, 0.3549], ["Zn", "2a", 0, 0, 0.68]]}}, "notes_on_the_results": {"notes": ["The formation energy is relative to ferromagnetic bcc Fe, ferromagnetic fcc Co (lower in r²SCAN than its usual form) and hcp Zn."]}, "run_times": {"relaxation_and_ground_state": ["The learned potential PET-OMat, first guess at the structure, which DFT may not use (3 atoms): 14 s on 4 vCPUs (AMD EPYC).", "r²SCAN single point, 13 runs: from 5 s (3 atoms, 243 k-points, spin-polarised) to 53 s (6 atoms, 588 k-points, spin-polarised, light settings) on 4 vCPUs, summing to 4.4 min.", "r²SCAN single point, 2 runs (12 atoms, spin-polarised, light settings): 14 s (432 k-points) and 17 s (300 k-points) on 16 vCPUs.", "r²SCAN relaxation, 2 runs (spin-polarised): 28 s (6 atoms, 486 k-points, 5 steps) and 42 s (3 atoms, 972 k-points, 7 steps) on 4 vCPUs.", "r²SCAN relaxation, 3 runs (spin-polarised): from 13 s (12 atoms, 320 k-points, 6 steps) to 37 s (3 atoms, 6,561 k-points, 7 steps) on 16 vCPUs, summing to 74 s.", "r²SCAN single point with band energies (3 atoms, 6,561 k-points, bands at 545 k-points, spin-polarised): 23 s on 16 vCPUs (Intel Xeon).", "Together these used 57 vCPU-minutes."]}}